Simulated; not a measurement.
{"formula": "CsSbPo2", "space_group": "P2_1/c", "property": "point defect", "of": {"defect": "interstitial H"}, "method": {"name": "DD-RSH-CAM supercell at one k-point, with the atoms held where r²SCAN+rVV10 left them after a search in PBEsol, and corrected for its size", "program": "VASP 6.6.1, with our DFT code for the band gap and the permittivities, and pydefect 0.10.1 for the correction", "known_error": "Hydrogen's levels were 0.13 eV from measured ones on average in eight semiconductors."}, "notes": ["Charges from +1 to −1 were calculated, in a supercell of 48 atoms whose images lie 11.1 Å apart. There, at one mean-value k-point, away from Γ, VASP relaxed twelve defect structures with PBEsol, and then, with r²SCAN+rVV10, the best at each charge that the defect held. A relaxation stops, often at its first step in the second functional, once it is predicted to gain under 4 meV more in the first or 8 meV in the second, and that gain is counted. One that runs out of steps may have up to 50 meV left. The size correction (after Kumagai and Oba) uses a static permittivity of 10 to 34 by axis.", "Only its likeliest places were calculated, so a lower one may have been missed. Only the nearest neighbours are listed, so longer bonds may be left out.", "The remaining notes are on the crystal's structure and ground state.", "Rough estimates, from structures that learned potentials relaxed, put some other structures of this formula higher, and DFT didn't calculate them.", "Nearly all the compounds of Po from which the hull is built are copies of like elements' compounds, so a missing competing phase is likelier than usual.", "The ground state's band edges weren't searched for again with spin–orbit coupling, so its gap with that may be too wide. The ground state's two gaps alone don't show whether spin–orbit coupling has inverted the bands.", "Without spin–orbit coupling, the gap in r²SCAN+rVV10 of a compound of Pb, Bi or Po can be far wider than the real one, as it is in PbTe and Bi₂Te₃.", "With spin–orbit coupling a gap in r²SCAN+rVV10 is usually too narrow, unless the bands are inverted, so it needn't be nearer the real one than the gap without."], "structure": {"cell": {"a": 7.769, "b": 11.117, "c": 8.245, "beta": 103.47}, "sites": [["Cs", "4e", 0.1905, 0.0479, 0.2784], ["Sb", "4e", 0.4099, 0.6716, 0.3715], ["Po", "4e", 0.1449, 0.7564, 0.5354], ["Po", "4e", 0.3229, 0.0782, 0.7883]], "relaxed_in": "r²SCAN+rVV10", "starting_structure": "a guess, made by putting other elements into another crystal's structure, with its cell estimated from like compounds, by learned potentials and a fit to DFT's volumes"}, "values": {"host_band_gap_eV": 0.84, "stable_charges": [1, -1], "transition_levels": [{"charges": "+1/-1", "above_valence_band_eV": 0.55, "below_conduction_band_eV": 0.29}]}, "ground_state": {"method": "r²SCAN+rVV10", "program": "our DFT code", "energy_above_hull_meV_per_atom": 20, "magnetic_order": "none"}, "notes_on_the_results": {"notes": ["VASP then ran DD-RSH-CAM on three of the defect's structures and on the perfect cell, with the atoms held. Those are the states that were stable in r²SCAN or might become so, and the hybrid hasn't tested any other charge. The valence-band top is the perfect cell's highest level, moved by r²SCAN's step from its k-point to the true top, and the gap of 0.8 eV is DD-RSH-CAM's by our DFT code. These values leave out spin–orbit coupling, which narrows the ground state's gap by 0.19 eV. DD-RSH-CAM's share of exact exchange falls from 100% at short range to 9% at long range, which is the inverse of the crystal's electronic permittivity, and is half way between at 0.4 Å.", "As the Fermi level rises through the gap, the defect's charge goes from +1 to −1. (+1/−1) lies 0.55 eV above the valence-band top and 0.29 eV below the conduction-band bottom. It takes more than one electron at once (negative U), and there the charge 0 lies 0.15 eV higher.", "Counting from the valence-band top, the study from r²SCAN+rVV10's energies, in HSE06's gap of 0.7 eV, has (+1/−1) at 0.47 eV. That puts (+1/−1) 0.28 eV below HSE06's conduction-band bottom.", "At a charge of +1, it has 1 Po at 1.87 Å. At a charge of −1, it has 1 Sb at 1.79 Å."]}, "run_times": {"this_property": ["Our DFT code, r²SCAN DFPT permittivity and Born charges with their ground state, 2 runs (16 atoms): 25 min (60 k-points, 576-point k-mesh for the field's response in a reduced basis) and 75 min (224 k-points, 1,152-point k-mesh for the field's response in a reduced basis) on 32 vCPUs (Intel Xeon).", "Our DFT code, RPA@r²SCAN dielectric matrix at one q-point with its ground state (16 atoms, 1 k-point, 2,889 empty bands, 100 eV screening cutoff): 1.9 min on 16 vCPUs (Intel Xeon).", "Our DFT code, DD-RSH-CAM single point (16 atoms, 20 k-points): 5.8 min on 32 vCPUs (Intel Xeon).", "Our DFT code, DD-RSH-CAM's screened stand-in single point with band energies (16 atoms, 20 k-points, bands at 5 k-points): 6.3 min on 32 vCPUs (Intel Xeon).", "Our DFT code, r²SCAN single point (16 atoms, 12 k-points): 47 s on 4 vCPUs (Intel Xeon).", "Our DFT code, r²SCAN single point (16 atoms, 60 k-points): 35 s on 16 vCPUs (Intel Xeon).", "Our DFT code, r²SCAN single point with band energies, 3 runs (16 atoms, 45 k-points): from 19 s (bands at 4 k-points) to 62 s (bands at 100 k-points) on 16 vCPUs (Intel Xeon), summing to 2.1 min.", "Our DFT code, HSE06 single point with band energies (16 atoms, 20 k-points, bands at 5 k-points): 4.0 min on 32 vCPUs (AMD EPYC).", "Our DFT code, r²SCAN DFPT Γ-point phonons, permittivity and Born charges with their ground state (16 atoms, 60 k-points): 2.4 h on 16 vCPUs (Intel Xeon).", "pydefect, finite-size charge corrections, 17 runs: 2 to 4 s each on 4 vCPUs (AMD EPYC), summing to 45 s.", "Its runs, timed or not, include those on the perfect crystal, and the semilocal search for the defect's structures."]}}